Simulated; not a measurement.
{"formula": "Na5P3O10", "space_group": "C2/c", "property": "refractive index and optical absorption", "method": {"name": "r²SCAN by independent particles, moved to HSE06's gap, without excitons, local fields, phonons or spin–orbit coupling", "program": "dft", "known_error": "In our tests on 54 crystals with direct gaps over 1.2 eV, it missed the refractive index measured below the gap by 3% on average, while Abbe numbers were about a quarter too high, and absorption near the edge was often only half the measured."}, "notes": ["The onsets share the error of HSE06's gap. In our tests on 19 crystals other than halides to which it gave over 6 eV, HSE06 missed the measured gap, mostly an edge of absorption, by 0.65 eV on average, and was usually too narrow.", "The remaining notes are on the crystal's structure and ground state.", "A real form can lie above another if it is made at high pressure or temperature. DFT can also misrank two forms, as r²SCAN puts rutile above anatase, and hcp Co above bcc.", "The gap in r²SCAN is typically 20 to 30% too narrow, by our tests."], "structure": {"cell": {"a": 9.645, "b": 5.332, "c": 18.49, "beta": 97.05}, "sites": [["Na", "4c", 0.25, 0.25, 0], ["Na", "8f", 0.0774, 0.2693, 0.5654], ["Na", "8f", 0.2148, 0.3228, 0.8254], ["P", "4e", 0, 0.1013, 0.25], ["P", "8f", 0.0801, 0.2268, 0.4008], ["O", "8f", 0.0496, 0.2895, 0.0638], ["O", "8f", 0.0417, 0.3028, 0.3137], ["O", "8f", 0.115, 0.0502, 0.9032], ["O", "8f", 0.1258, 0.0424, 0.7338], ["O", "8f", 0.2022, 0.3978, 0.4251]], "relaxed_in": "r²SCAN", "starting_structure": "a measured one from the Crystallography Open Database"}, "values": {"refractive_index_at_long_wavelengths": 1.5, "electronic_permittivity": 2.25, "refractive_index_at_589_nm": 1.51, "refractive_index_at_589_nm_by_polarisation": {"at 22° from c": 1.5, "along b": 1.51, "at 15° from a": 1.52}, "birefringence_at_long_wavelengths": 0.014, "birefringence_at_589_nm": 0.015, "abbe_number": 77, "onset_of_direct_absorption_at_1_per_μm_eV": 7.53, "onset_above_band_gap_eV": 0.96, "onset_of_direct_absorption_at_10_per_μm_eV": 8.43, "direct_absorption_at_589_nm_per_μm": 0, "efficiency_of_an_ideal_solar_cell_0.5_μm_thick_by_direct_absorption_percent": 0.0}, "measured": ["Measured on Na5P3O10 (β): refractive index 1.477 (at 589 nm, middle principal value).", "Measured on Na5P3O10 (α): refractive index 1.478 (at 589 nm, middle principal value).", "Measured on Na5P3O10 (α): refractive index 1.477 (at 589 nm, least principal value)."], "ground_state": {"method": "r²SCAN", "program": "dft", "energy_above_hull_meV_per_atom": 7, "magnetic_order": "none"}, "notes_on_the_results": {"notes": ["Every transition is moved up by 1.12 eV, which makes the least direct gap 6.65 eV, as in HSE06. The band gap in HSE06 is 6.57 eV, and without phonons nothing is absorbed between the two.", "The transition across r²SCAN's least direct gap, at Γ, is forbidden or nearly so: its Kane energy 2|p|²/m is under 0.01 eV. The first transition at that point whose mean Kane energy is 1 eV or more lies 1.18 eV higher.", "Direct absorption that is under 1 per μm, but can still matter in a thick piece, begins at the least direct gap of 6.65 eV.", "Some polarisation reaches 1 per μm at 7.36 eV, and at 7.59 eV all of them do, a spread of 0.23 eV. The first polarisation lies at 7° from a and the last along b, 90° apart.", "Up to 14 eV, the mean ε₂, smoothed by 0.1 eV, has a peak of 2.5 at 11.3 eV.", "The remaining notes are on the crystal's structure and ground state.", "The crystal lies 7 meV per atom above another structure of this formula, a measured one (COD 2310553) in space group C2/c too but with its atoms arranged differently."]}, "run_times": {"this_property": ["HSE06 single point with band energies (36 atoms, 12 k-points, bands at 3 k-points): 30 s on 16 vCPUs (AMD EPYC).", "r²SCAN single point with independent-particle optics (36 atoms, 36 k-points, 18-point k-mesh for the optics, 230 bands, k·p interpolation between the k-points): 39 s on 16 vCPUs (AMD EPYC).", "r²SCAN single point with independent-particle optics (36 atoms, 36 k-points, 1 k-point for the optics, 72 empty bands): 15 s on 16 vCPUs (AMD EPYC).", "Together these used 22 vCPU-minutes."]}}